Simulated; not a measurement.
{"formula": "KNa4CuO2Se", "space_group": "P4/mmm", "property": "electric field gradients and quadrupole couplings", "method": {"name": "r²SCAN", "program": "dft", "known_error": "In our tests on 74 crystals, 83 quadrupole couplings of various elements lay typically 10% from the measured ones, and within 25% four times in five, though small ones can be far off."}, "notes": ["The gradients are for atoms at rest. Vzz is the tensor's principal value of largest size. A coupling is the size of eQVzz/h, for the isotope's tabulated quadrupole moment Q (Stone, IAEA, INDC(NDS)-0833, 2021).", "The remaining notes are on the crystal's structure and ground state.", "r²SCAN binds monovalent Cu in oxides too weakly against divalent Cu and the metal, by about 0.1 eV for each Cu atom in our test against measurement. So it makes Cu₂O unstable against CuO and Cu, though the real one is stable.", "r²SCAN puts Cu's and Ag's filled d levels too high, so such a compound's gap is typically 0.6 to 1.1 eV too narrow, and can close."], "structure": {"cell": {"a": 4.623, "c": 8.712}, "sites": [["K", "1a", 0, 0, 0], ["Na", "4i", 0, 0.5, 0.2541], ["Cu", "1b", 0, 0, 0.5], ["O", "2g", 0, 0, 0.2956], ["Se", "1c", 0.5, 0.5, 0]], "relaxed_in": "r²SCAN", "starting_structure": "a calculated one from the Open Quantum Materials Database"}, "values": {"sites": {"K": {"Vzz_1e21_V_per_m2": -2.32, "asymmetry": 0.0, "isotope": "39K", "quadrupole_coupling_size_MHz": 3.39, "highest_NQR_line_MHz": 1.69}, "Na": {"Vzz_1e21_V_per_m2": -2.77, "asymmetry": 0.11, "isotope": "23Na", "quadrupole_coupling_size_MHz": 6.97, "highest_NQR_line_MHz": 3.49}, "Cu": {"Vzz_1e21_V_per_m2": -9.46, "asymmetry": 0.0, "Vzz_axis": "along c (towards a neighbouring O)", "isotope": "63Cu", "quadrupole_coupling_size_MHz": 50.3, "highest_NQR_line_MHz": 25.2}, "O": {"Vzz_1e21_V_per_m2": 3.69, "asymmetry": 0.0, "isotope": "17O", "quadrupole_coupling_size_MHz": 2.28, "highest_NQR_line_MHz": 0.685}, "Se": {"Vzz_1e21_V_per_m2": 9.86, "asymmetry": 0.0}}}, "ground_state": {"method": "r²SCAN", "program": "dft", "energy_above_hull_meV_per_atom": 20, "magnetic_order": "none"}, "notes_on_the_results": {"notes": ["By Löwdin's projections, Cu's d orbitals hold 9.56 electrons, and dxy + dx²−y² − (dxz + dyz)/2 − dz² is +0.41, with z along the axis of Vzz. These counts move charge from anions to cations, so they compare only between sites with like neighbours, and to about 0.03 electron. A positive imbalance makes Vzz more positive, but uneven p orbitals, which aren't counted, often outweigh it."]}, "run_times": {"this_property": ["r²SCAN single point with electric field gradients (9 atoms, 192 k-points): 7 s on 4 vCPUs (Intel Xeon).", "r²SCAN single point (9 atoms, 192 k-points): 14 s on 4 vCPUs (Intel Xeon).", "Together these used 84 vCPU-seconds."]}}